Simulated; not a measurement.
{"material": "amorphous SiO₂/largely crystalline HfO₂ with an oxide layer of 75% La and 25% Li", "family": "dipole layers between amorphous silica and largely crystalline hafnia", "design": {"dopant": "La", "codopant": "Li", "share": 25}, "added_cations_1e14_per_cm2": {"La": 5.44, "Li": 1.81}, "method": "Learned potentials made this structure. NEP89 quenched the two films, and PET-MAD relaxed them, and then, with every mass set to 25 u, melted the middle of the stack at 5000 K, held it at 3200 K for 4.5 ps, cooled it to 1400 K in 9 ps and then to 100 K, and relaxed it. r²SCAN at 500 eV (PAW, Γ point, dipole correction) then relaxed it for up to 12 steps, towards 0.12 eV/Å. Atoms tagged 0 stayed where the potentials put them, and those tagged 2 moved as one body. The undoped stacks' and crystalline oxides' values were calculated beforehand in the DFT code, with the same PAW files. A threshold shift is the vacuum step of a blank, which is the same stack with a layer of HfO₂, less this stack's.", "check_against_measurements": "This method missed its check: for six elements, differences between mean shifts were 0.32 V off, where 0.25 was allowed and predicting no change gives 0.44. That supports a large change's direction, and not its size. The other quantities are unchecked. No measured shift was compared for Li.", "limits": "There is no silicon channel, gate metal or fixed charge, and the layer was put at the interface by hand. The potentials have no explicit long-range electrostatics. PET-MAD's energies favour large dipoles more than r²SCAN's do, so it probably exaggerates differences between layers. The slab's free faces can set its gap. The melt's height is fixed by an assumed volume for each oxide, which the added thickness mostly repeats.", "note": "This is one small glass. Its step scatters from glass to glass by 0.6 to 1.2 V, depending on the layer, so only the mean of many is a prediction. A state's shares are as the DFT code divides it among the atoms, and another division would give other shares.", "zero_of_the_shifts": "The blank only adds HfO₂ to HfO₂, which should shift nothing, yet its vacuum step lies 0.26 ± 0.05 V from that of the stack with no layer, for an unknown cause. So the zero of these shifts is unsure by about that much, and those from the blank were mostly more negative than the measured ones.", "threshold_shift_of_all_cells_V": {"mean": -0.738, "standard_error": 0.068, "cells": 127, "mean_from_the_stack_with_no_layer": -0.471}, "r2SCAN": {"vacuum_step_hafnia_less_silica_eV": -0.707, "slab_gap_eV": 3.981, "highest_filled_state_shares": {"O": 0.94, "Si": 0.01, "Hf": 0.03, "La": 0.02, "Li": 0.0}, "lowest_empty_state_shares": {"O": 0.45, "Si": 0.0, "Hf": 0.54, "La": 0.01, "Li": 0.0}, "threshold_shift_V": -0.919, "largest_force_left_eV_per_angstrom": 0.068, "dopants": {"La": {"effective_coordination_number": 5.57, "oxygen_bond_angstrom": 2.461, "share_of_its_oxygens_on_Si": 0.45, "share_of_its_oxygens_on_Hf": 0.74}, "Li": {"effective_coordination_number": 3.9, "oxygen_bond_angstrom": 2.015, "share_of_its_oxygens_on_Si": 1.0, "share_of_its_oxygens_on_Hf": 0.0}}, "Si_O_Si_bridges": 41, "oxygens_on_one_Si": 14, "O_O_bonds": 0}, "structure_from_the_learned_potentials": {"cell_angstrom": [10.5, 10.5, 29.0], "elements": "O Si O O O O O O O O O O O Si Si Si O O Si Si O O O O Si Si O Si Si O Si O Si O O O O Si O Si Si O O O Si O O O O O Si O O O O O O O Si O Si O Si O O Si Si Si Si O O O O Hf O O O Hf O O O Hf O O Hf O O Hf Hf O O Hf O O O O Hf O O O O Hf Hf O Hf O Hf Hf O Hf O O O Hf O O Hf O O Hf O O O Hf Hf O Hf O O O O Hf Hf O O Hf O O O O O Hf O O O O La O O La Li La La La O La O O O O Li O", "tags": "100110001110111100110010000011100110110001111101011010011110000111001100121121222111221122211111122121222221211212221121221121112212211221112221111111111111111111", "positions_angstrom": [[6.23, 8.952, 12.872], [8.002, 7.991, 6.111], [7.133, 3.147, 7.482], [7.968, 6.54, 9.55], [1.219, 5.909, 10.574], [8.863, 3.274, 5.574], [6.727, 7.056, 5.724], [1.797, 2.548, 8.561], [1.899, 4.162, 12.511], [1.623, 1.12, 14.354], [7.967, 7.607, 15.366], [3.029, 1.208, 6.647], [9.242, 10.005, 12.32], [5.128, 10.031, 12.367], [8.214, 3.133, 13.714], [0.323, 2.038, 14.75], [7.755, 9.486, 5.449], [6.931, 1.698, 5.225], [4.95, 4.717, 11.43], [9.5, 7.402, 15.777], [6.109, 5.636, 7.857], [7.339, 0.576, 7.585], [9.62, 2.31, 13.596], [2.779, 5.827, 8.462], [5.842, 5.8, 6.27], [6.678, 1.872, 8.352], [9.803, 2.257, 8.03], [6.895, 0.259, 6.026], [4.318, 8.82, 9.552], [0.252, 3.389, 10.421], [0.806, 4.558, 11.441], [10.271, 7.116, 8.242], [10.006, 3.238, 6.711], [1.057, 9.317, 11.421], [5.041, 3.11, 11.164], [5.298, 10.439, 6.029], [6.199, 5.31, 10.524], [6.391, 2.236, 11.388], [10.113, 4.796, 7.157], [2.876, 5.554, 6.863], [8.895, 7.682, 8.9], [7.037, 1.94, 9.92], [7.518, 3.09, 12.219], [4.652, 9.751, 10.823], [9.185, 5.868, 13.369], [7.248, 2.421, 14.802], [8.03, 8.326, 7.695], [3.729, 5.536, 10.814], [1.516, 6.285, 6.278], [2.279, 7.897, 18.162], [10.147, 9.906, 10.943], [4.183, 9.732, 8.194], [6.065, 0.918, 12.265], [0.881, 2.665, 6.062], [4.234, 6.1, 6.139], [9.237, 8.808, 10.03], [9.747, 6.468, 17.127], [3.006, 7.928, 9.898], [2.64, 6.346, 9.958], [3.01, 3.944, 6.669], [10.464, 6.344, 6.818], [6.355, 4.455, 5.454], [4.367, 0.51, 7.232], [9.908, 5.074, 12.148], [10.464, 0.784, 10.054], [6.352, 6.337, 9.28], [2.219, 2.569, 6.981], [7.271, 3.165, 5.869], [0.344, 2.198, 9.318], [5.554, 7.73, 9.387], [9.401, 7.14, 5.812], [5.075, 1.674, 8.135], [7.915, 9.956, 16.66], [9.147, 10.148, 23.347], [3.426, 4.948, 19.5], [9.313, 8.821, 18.683], [5.647, 8.684, 21.954], [9.127, 3.126, 19.304], [2.147, 0.907, 21.767], [2.148, 3.432, 21.956], [7.398, 0.941, 23.723], [8.336, 9.944, 19.964], [1.187, 0.17, 18.158], [4.089, 0.054, 17.49], [7.396, 7.566, 22.244], [3.895, 6.192, 23.715], [7.583, 7.629, 20.084], [9.968, 10.322, 17.31], [2.148, 10.149, 23.348], [3.898, 9.0, 23.775], [9.145, 0.902, 21.764], [5.729, 1.854, 19.22], [7.389, 2.382, 20.158], [2.626, 9.249, 15.593], [5.166, 7.823, 17.157], [0.432, 7.461, 20.206], [6.025, 9.745, 17.282], [3.897, 0.942, 23.719], [2.147, 8.682, 21.956], [9.073, 0.916, 18.865], [5.648, 6.158, 21.762], [2.188, 6.55, 19.611], [3.897, 2.317, 22.248], [9.147, 3.427, 21.959], [5.647, 4.901, 23.344], [7.394, 3.752, 23.774], [3.896, 7.568, 22.245], [5.89, 3.134, 16.255], [7.396, 9.0, 23.77], [9.285, 6.714, 19.277], [3.788, 2.068, 19.973], [0.398, 3.749, 23.774], [3.901, 7.532, 20.173], [5.648, 10.15, 23.347], [9.149, 8.679, 21.956], [0.394, 6.19, 23.724], [3.734, 0.44, 15.389], [5.458, 4.965, 15.761], [9.15, 6.151, 21.763], [2.22, 3.341, 19.442], [2.141, 6.156, 21.765], [3.898, 3.751, 23.773], [2.147, 5.802, 16.368], [3.268, 7.542, 16.39], [0.397, 7.562, 22.249], [0.781, 3.531, 15.191], [0.587, 4.572, 16.958], [6.271, 1.424, 17.379], [0.398, 8.998, 23.775], [7.396, 6.193, 23.715], [4.206, 2.435, 15.474], [2.147, 4.9, 23.347], [7.396, 2.314, 22.249], [0.711, 5.102, 19.036], [1.946, 3.21, 17.582], [0.398, 2.314, 22.248], [5.647, 3.434, 21.953], [8.384, 4.681, 14.19], [9.474, 3.45, 17.449], [0.419, 2.628, 20.145], [5.65, 0.908, 21.766], [9.147, 4.899, 23.347], [0.395, 0.939, 23.719], [9.938, 1.092, 15.739], [5.683, 3.67, 18.303], [6.47, 10.227, 19.308], [2.773, 9.973, 19.356], [3.726, 6.926, 14.53], [3.841, 10.287, 13.329], [1.338, 9.335, 13.618], [7.927, 8.482, 11.894], [7.847, 10.411, 14.442], [3.115, 4.563, 14.47], [5.704, 5.884, 19.329], [10.304, 8.817, 15.789], [6.06, 6.757, 14.308], [5.107, 4.983, 12.978], [8.069, 6.737, 12.628], [10.187, 6.606, 14.43], [8.218, 5.017, 19.355], [8.111, 5.378, 11.148], [5.594, 10.216, 15.326]]}, "structure_after_r2SCAN": {"cell_angstrom": [10.5, 10.5, 29.0], "elements": "O Si O O O O O O O O O O O Si Si Si O O Si Si O O O O Si Si O Si Si O Si O Si O O O O Si O Si Si O O O Si O O O O O Si O O O O O O O Si O Si O Si O O Si Si Si Si O O O O Hf O O O Hf O O O Hf O O Hf O O Hf Hf O O Hf O O O O Hf O O O O Hf Hf O Hf O Hf Hf O Hf O O O Hf O O Hf O O Hf O O O Hf Hf O Hf O O O O Hf Hf O O Hf O O O O O Hf O O O O La O O La Li La La La O La O O O O Li O", "tags": "100110001110111100110010000011100110110001111101011010011110000111001100121121222111221122211111122121222221211212221121221121112212211221112221111111111111111111", "positions_angstrom": [[6.188, 9.054, 12.804], [8.002, 7.991, 6.111], [7.133, 3.147, 7.482], [7.969, 6.527, 9.524], [1.179, 5.974, 10.517], [8.863, 3.274, 5.574], [6.727, 7.056, 5.724], [1.797, 2.548, 8.561], [1.836, 4.214, 12.424], [1.582, 1.274, 14.215], [7.868, 7.763, 15.219], [3.029, 1.208, 6.647], [9.264, 10.046, 12.274], [5.092, 10.137, 12.307], [8.168, 3.266, 13.603], [0.261, 2.168, 14.574], [7.755, 9.486, 5.449], [6.931, 1.698, 5.225], [4.906, 4.744, 11.393], [9.398, 7.554, 15.623], [6.109, 5.636, 7.857], [7.339, 0.576, 7.585], [9.557, 2.428, 13.419], [2.779, 5.827, 8.462], [5.842, 5.8, 6.27], [6.678, 1.872, 8.352], [9.803, 2.257, 8.03], [6.895, 0.259, 6.026], [4.327, 8.84, 9.545], [0.199, 3.445, 10.36], [0.742, 4.623, 11.368], [10.271, 7.116, 8.242], [10.006, 3.238, 6.711], [1.036, 9.288, 11.321], [4.981, 3.147, 11.063], [5.298, 10.439, 6.029], [6.159, 5.337, 10.499], [6.352, 2.322, 11.338], [10.113, 4.796, 7.157], [2.876, 5.554, 6.863], [8.895, 7.682, 8.9], [7.039, 1.949, 9.91], [7.455, 3.253, 12.112], [4.666, 9.832, 10.758], [9.114, 5.986, 13.248], [7.191, 2.555, 14.67], [8.03, 8.326, 7.695], [3.688, 5.595, 10.829], [1.516, 6.285, 6.278], [2.134, 8.062, 17.941], [10.138, 9.921, 10.888], [4.183, 9.732, 8.194], [6.047, 1.019, 12.24], [0.881, 2.665, 6.062], [4.234, 6.1, 6.139], [9.198, 8.833, 10.004], [9.627, 6.611, 16.957], [3.009, 7.96, 9.872], [2.618, 6.389, 9.941], [3.01, 3.944, 6.669], [10.464, 6.344, 6.818], [6.355, 4.455, 5.454], [4.367, 0.51, 7.232], [9.848, 5.17, 12.05], [10.472, 0.808, 10.036], [6.349, 6.361, 9.267], [2.219, 2.569, 6.981], [7.271, 3.165, 5.869], [0.34, 2.221, 9.31], [5.568, 7.76, 9.384], [9.401, 7.14, 5.812], [5.075, 1.674, 8.135], [7.816, 10.111, 16.501], [8.992, 10.314, 23.114], [3.283, 5.117, 19.258], [9.189, 8.985, 18.51], [5.492, 8.85, 21.721], [8.972, 3.276, 19.089], [1.992, 1.073, 21.534], [1.993, 3.598, 21.722], [7.243, 1.107, 23.49], [8.195, 10.12, 19.766], [1.064, 0.336, 18.035], [4.011, 0.283, 17.336], [7.241, 7.732, 22.01], [3.74, 6.358, 23.482], [7.426, 7.79, 19.857], [9.873, 10.478, 17.157], [1.992, 10.315, 23.115], [3.743, 9.166, 23.542], [8.99, 1.068, 21.531], [5.571, 1.991, 19.021], [7.238, 2.531, 19.94], [2.56, 9.416, 15.46], [5.037, 7.989, 16.999], [0.289, 7.616, 19.983], [5.921, 9.919, 17.083], [3.742, 1.108, 23.485], [1.992, 8.848, 21.723], [8.934, 1.075, 18.659], [5.493, 6.324, 21.529], [2.035, 6.707, 19.376], [3.742, 2.483, 22.015], [8.992, 3.593, 21.726], [5.492, 5.067, 23.111], [7.239, 3.918, 23.54], [3.741, 7.734, 22.012], [5.83, 3.304, 16.107], [7.241, 9.166, 23.537], [9.127, 6.875, 19.095], [3.629, 2.228, 19.768], [0.243, 3.915, 23.54], [3.724, 7.732, 19.947], [5.493, 10.316, 23.114], [8.994, 8.845, 21.722], [0.239, 6.356, 23.49], [3.63, 0.631, 15.229], [5.395, 5.17, 15.725], [8.996, 6.317, 21.53], [2.069, 3.503, 19.227], [1.986, 6.322, 21.532], [3.743, 3.917, 23.54], [2.017, 5.952, 16.207], [3.16, 7.682, 16.216], [0.242, 7.728, 22.016], [0.665, 3.675, 15.016], [0.444, 4.716, 16.77], [6.2, 1.597, 17.199], [0.243, 9.164, 23.542], [7.242, 6.359, 23.482], [4.16, 2.62, 15.294], [1.992, 5.066, 23.114], [7.241, 2.48, 22.016], [0.582, 5.232, 18.839], [1.823, 3.355, 17.367], [0.242, 2.48, 22.014], [5.492, 3.6, 21.72], [8.358, 4.8, 14.108], [9.323, 3.606, 17.238], [0.263, 2.783, 19.922], [5.495, 1.074, 21.533], [8.992, 5.065, 23.114], [0.24, 1.105, 23.486], [9.881, 1.214, 15.557], [5.542, 3.808, 18.138], [6.34, 10.38, 19.111], [2.682, 10.122, 19.198], [3.603, 7.064, 14.348], [3.768, 10.418, 13.193], [1.252, 9.41, 13.528], [7.87, 8.56, 11.814], [7.792, 10.549, 14.293], [3.024, 4.667, 14.379], [5.554, 6.043, 19.042], [10.21, 8.96, 15.649], [5.972, 6.874, 14.186], [5.079, 4.982, 12.944], [7.974, 6.808, 12.498], [10.109, 6.774, 14.281], [8.067, 5.171, 19.12], [8.042, 5.317, 11.092], [5.497, 10.399, 15.162]]}, "run_times": ["melt and quench of 2 cells with the learned potential PET-MAD, 64 runs (162 atoms): 2,010 to 5,324 s each on 4 vCPUs (AMD EPYC, Intel Xeon).", "r²SCAN relaxation, 127 runs (162 atoms): 122 to 1,111 s each on 16 vCPUs (AMD EPYC, Intel Xeon).", "HSE06 single point, 4 runs (162 atoms): 418 to 564 s each on 16 vCPUs (AMD EPYC)."]}